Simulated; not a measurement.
{"formula": "Hf5Sn3", "space_group": "P6_3/mcm", "property": "relaxed structure and ground state", "method": {"name": "RPBE", "program": "dft", "in_general": "The crystal is relaxed with density functional theory in a plane-wave PAW code, using RPBE, a GGA functional, with spin. DFT starts from a learned potential's guess (PET-MAD or PET-OMat) where that lies near the starting structure, and from the starting structure too where the guess goes far. A few collinear magnetic orders are tried wherever a moment survives, and the relaxation keeps the starting symmetry unless such an order lowers it. All this is at 0 K, for perfectly ordered crystals, without zero-point energy, spin–orbit coupling, a Hubbard U or long-range dispersion forces."}, "structure": {"cell": {"a": 8.511, "c": 5.778}, "sites": [["Hf", "4d", "1/3", "2/3", 0], ["Hf", "6g", 0.2446, 0, 0.25], ["Sn", "6g", 0.607, 0, 0.25]], "relaxed_in": "RPBE", "starting_structure": "a measured one from the Crystallography Open Database", "before_relaxation": {"space_group": "P6_3/mcm", "cell": {"a": 8.376, "c": 5.737}, "sites": [["Hf", "4d", "1/3", "2/3", 0], ["Hf", "6g", 0.24, 0, 0.25], ["Sn", "6g", 0.615, 0, 0.25]]}}, "values": {"volume_Å3_per_atom": 22.66, "density_g_per_cm3": 11.44, "formation_energy_eV_per_atom": -0.335, "band_gap_eV": 0.0, "magnetic_order": "none"}, "measured": ["Measured at an unlisted temperature: a = 8.376 Å and c = 5.737 Å (Monatshefte für Chemie 91, 1174, 1960; COD 1523285). The relaxed volume is 4.0% larger. In the measured cell, the relaxed fractional coordinates put every atom within 0.07 Å of its measured place."], "notes_on_the_results": {"notes": ["Relaxed Hf₅Sn₃: space group P6_3/mcm, 16 atoms in the primitive cell, 22.66 Å³ per atom, 11.44 g/cm³", "Neighbours: Hf1 has 8 Hf (2 at 2.89 and 6 at 3.58 Å) and 6 Sn at 2.99 Å. Hf2 has 5 Sn (2 at 2.93, 1 at 3.08 and 2 at 3.15 Å) and 10 Hf (4 at 3.56, 4 at 3.58 and 2 at 3.61 Å). Sn has 9 Hf at 2.93 to 3.15 Å and 2 Sn at 3.42 Å.", "Formation energy: −0.335 eV per atom, from hcp Hf (space group P6_3/mmc) and grey Sn (space group Fd-3m).", "Magnetism: no moments. No lower state came from starting with parallel or opposed spins.", "Band gap (RPBE): none, so it is a metal. The density of states at the Fermi level, averaged over about 0.1 eV, is 0.53 per eV per atom."]}, "run_times": {"this_calculation": ["RPBE single point, 10 runs (16 atoms): from 7 s (96 k-points, light settings) to 80 s (96 k-points, spin-polarised, light settings) on 4 vCPUs, summing to 6.0 min.", "RPBE single point, 2 runs (16 atoms, 96 k-points, spin-polarised, light settings): 20 to 44 s each on 16 vCPUs (AMD EPYC).", "RPBE relaxation (16 atoms, 175 k-points, 6 steps): 17 s on 16 vCPUs (Intel Xeon).", "RPBE single point with band energies (16 atoms, 175 k-points, bands at 78 k-points): 17 s on 16 vCPUs (AMD EPYC).", "Together these used 50 vCPU-minutes."]}}